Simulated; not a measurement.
{"formula": "VCo4Ga5", "space_group": "P4/mmm", "property": "magnetic ground state among collinear orders", "method": {"name": "r²SCAN", "program": "dft", "known_error": "On metals of V to Ni other than oxides and halides in our tests, it told rightly whether a magnet has a net moment or is an antiferromagnet in 82 of 96, made strong magnets' net moments 14% too large on average, and gave moments to 13 of 22 that have no magnetic order. Its competing phases and elements may have used any of our builds. Put on one zero, their energies agreed within 0.13 meV per atom in nine of ten, but about one magnetic run in fifty ended in another state."}, "notes": ["The moments are spins alone, and a site's is that within a sphere whose radius is about 0.4 of its atom's shortest bond.", "A label such as Co1 counts that element's sites, in the structure's order.", "r²SCAN puts the magnetic metals Cr, Fe and Co too low in energy beside many of their compounds, so one that has been made can seem unstable, most of all where that element is among its competing phases.", "Plain r²SCAN's moments in the antiferromagnetic metals that we tested were about right where the measured ones are large, but 1 to 2 μB too high where those are about 2 μB or less. Plain r²SCAN also gives moments, small or large, to many metals that have no magnetic order."], "caution": "Some of these results are doubtful; see the notes after them.", "structure": {"cell": {"a": 2.773, "c": 15.914}, "sites": [["V", "1a", 0, 0, 0], ["Co", "2g", 0, 0, 0.2179], ["Co", "2g", 0, 0, 0.4062], ["Ga", "1d", 0.5, 0.5, 0.5], ["Ga", "2h", 0.5, 0.5, 0.1212], ["Ga", "2h", 0.5, 0.5, 0.3111]], "relaxed_in": "r²SCAN", "starting_structure": "a calculated one from the Alexandria database"}, "values": {"magnetic_order": "antiferromagnetic", "kind_of_order_is_decided_in_this_method": true, "net_moment_μB_per_formula_unit": 0.0, "site_moments_μB": {"V": [1.7, -1.7], "Co1": [0.75, -0.75], "Co2": [0.81, -0.81]}, "list_of_orders": [{"order": "the ground state's order (spins opposed in all of the V–V pairs at 2.77 Å and none of the Co2–Co2 pairs at 2.99 Å)", "energy_meV_per_magnetic_atom": -52}, {"order": "spins opposed in all of the V–V pairs at 2.77 Å and all of the Co2–Co2 pairs at 2.99 Å (0.6 μB on Co)", "energy_meV_per_magnetic_atom": -17.1}, {"order": "spins opposed in half of the V–V pairs at 2.77 Å and all of the Co2–Co2 pairs at 2.99 Å (0.7 μB on V)", "energy_meV_per_magnetic_atom": -15.0}, {"order": "parallel spins (0.1 μB on V and 0.3 to 0.5 μB on Co)", "energy_meV_per_magnetic_atom": 0}]}, "ground_state": {"method": "r²SCAN", "program": "dft", "energy_above_hull_meV_per_atom": 58}, "notes_on_the_results": {"notes": ["By their coarse meshes of k-points, the list's energies can be several meV off.", "Spins are opposed in all of the Co1–Co1 pairs at 2.77 Å and in all of the Co2–Co2 pairs at 2.77 Å. The spins form alternating (110) layers, 2.0 Å apart.", "This is the lowest state found from 21 collinear starts. The list's distances and energies, per V or Co atom, are from rougher runs with fewer k-points, on one structure close to the final one. With the two compared states relaxed and with the full k-points, this state lies 29 meV per V or Co atom below the state that parallel spins led to."]}}